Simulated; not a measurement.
{"material": "amorphous SiO₂/largely crystalline HfO₂ with an oxide layer of 75% In and 25% Ca", "family": "dipole layers between amorphous silica and largely crystalline hafnia", "design": {"dopant": "Ca", "codopant": "In", "share": 75}, "added_cations_1e14_per_cm2": {"Ca": 1.81, "In": 5.44}, "method": "Learned potentials made this structure. NEP89 quenched the two films, and PET-MAD relaxed them, and then, with every mass set to 25 u, melted the middle of the stack at 5000 K, held it at 3200 K for 4.5 ps, cooled it to 1400 K in 9 ps and then to 100 K, and relaxed it. r²SCAN at 500 eV (PAW, Γ point, dipole correction) then relaxed it for up to 12 steps, towards 0.12 eV/Å. Atoms tagged 0 stayed where the potentials put them, and those tagged 2 moved as one body. The undoped stacks' and crystalline oxides' values were calculated beforehand in the DFT code, with the same PAW files. A threshold shift is the vacuum step of a blank, which is the same stack with a layer of HfO₂, less this stack's.", "check_against_measurements": "This method missed its check: for six elements, differences between mean shifts were 0.32 V off, where 0.25 was allowed and predicting no change gives 0.44. That supports a large change's direction, and not its size. The other quantities are unchecked. No measured shift was compared for Ca. No measured shift was compared for In.", "limits": "There is no silicon channel, gate metal or fixed charge, and the layer was put at the interface by hand. The potentials have no explicit long-range electrostatics. PET-MAD's energies favour large dipoles more than r²SCAN's do, so it probably exaggerates differences between layers. The slab's free faces can set its gap. The melt's height is fixed by an assumed volume for each oxide, which the added thickness mostly repeats.", "note": "This is one small glass. Its step scatters from glass to glass by 0.6 to 1.2 V, depending on the layer, so only the mean of many is a prediction. A state's shares are as the DFT code divides it among the atoms, and another division would give other shares.", "zero_of_the_shifts": "The blank only adds HfO₂ to HfO₂, which should shift nothing, yet its vacuum step lies 0.26 ± 0.05 V from that of the stack with no layer, for an unknown cause. So the zero of these shifts is unsure by about that much, and those from the blank were mostly more negative than the measured ones.", "threshold_shift_of_all_cells_V": {"mean": -0.485, "standard_error": 0.079, "cells": 127, "mean_from_the_stack_with_no_layer": -0.219}, "r2SCAN": {"vacuum_step_hafnia_less_silica_eV": -2.259, "slab_gap_eV": 3.05, "highest_filled_state_shares": {"O": 0.95, "Si": 0.03, "Hf": 0.0, "In": 0.01, "Ca": 0.01}, "lowest_empty_state_shares": {"O": 0.57, "Si": 0.03, "Hf": 0.07, "In": 0.32, "Ca": 0.01}, "threshold_shift_V": 1.511, "largest_force_left_eV_per_angstrom": 0.779, "dopants": {"Ca": {"effective_coordination_number": 4.2, "oxygen_bond_angstrom": 2.326, "share_of_its_oxygens_on_Si": 0.8, "share_of_its_oxygens_on_Hf": 0.2}, "In": {"effective_coordination_number": 4.62, "oxygen_bond_angstrom": 2.11, "share_of_its_oxygens_on_Si": 0.48, "share_of_its_oxygens_on_Hf": 0.48}}, "Si_O_Si_bridges": 39, "oxygens_on_one_Si": 17, "O_O_bonds": 0}, "structure_from_the_learned_potentials": {"cell_angstrom": [10.5, 10.5, 29.0], "elements": "O Si Si O Si Si O O O O O O O O Si Si O Si O O Si O Si O O O O O O O O O Si Si Si Si O Si O O O O O O O O O Si Si Si O O Si O Si Si Si O O Si O Si O O O O O O O O Si O O O O Hf O Hf Hf O O Hf O O Hf O O O O O O O O O Hf O O O O Hf Hf O Hf Hf Hf O O Hf O Hf O O Hf Hf Hf O Hf O Hf Hf O Hf O O O O O O O O O O O O Hf O O Hf O O Hf Hf O O In O O In Ca Ca In O O O O O O In O In In O O", "tags": "0011110101001001111010101000011110000011100111111000010001011110000010012121122121112112222211121212122112222122222112121111111221211112222112121111111111111111111", "positions_angstrom": [[3.792, 8.636, 7.798], [7.759, 6.128, 6.065], [9.363, 0.971, 9.445], [3.675, 6.965, 11.523], [10.41, 8.751, 8.995], [1.25, 10.311, 11.077], [2.529, 9.743, 5.868], [4.223, 4.941, 9.934], [0.84, 8.974, 7.672], [9.703, 7.32, 9.142], [9.82, 1.981, 8.2], [0.315, 0.647, 6.18], [0.076, 0.861, 10.598], [5.934, 2.507, 5.774], [5.158, 8.145, 8.539], [0.22, 9.557, 13.969], [8.05, 3.842, 12.161], [3.097, 1.307, 9.261], [4.761, 4.703, 12.366], [5.305, 6.587, 8.156], [9.776, 4.025, 16.354], [7.894, 6.068, 7.676], [5.043, 4.278, 13.886], [7.062, 10.428, 5.728], [5.646, 2.151, 10.629], [6.581, 5.103, 5.616], [7.075, 1.338, 7.926], [5.059, 8.904, 5.491], [7.426, 7.683, 5.656], [5.176, 8.519, 10.102], [6.433, 6.977, 11.78], [9.988, 8.265, 13.462], [9.328, 4.417, 11.34], [0.003, 4.905, 6.203], [1.467, 10.311, 6.953], [2.9, 5.617, 5.998], [6.392, 8.9, 7.796], [5.436, 4.038, 6.082], [2.196, 4.833, 11.564], [4.817, 8.863, 12.818], [7.925, 1.312, 10.15], [0.161, 3.307, 6.05], [8.515, 2.015, 5.877], [6.151, 5.37, 14.396], [1.285, 10.014, 12.702], [0.12, 3.467, 11.154], [2.489, 2.691, 9.957], [1.735, 3.24, 11.32], [6.163, 1.57, 9.266], [7.073, 1.446, 6.308], [10.377, 5.223, 7.802], [4.625, 1.343, 8.506], [3.629, 8.592, 6.162], [8.797, 4.906, 9.877], [6.535, 8.962, 6.157], [9.963, 1.967, 6.58], [4.356, 5.309, 8.421], [9.606, 4.674, 17.874], [9.2, 5.596, 5.482], [3.716, 5.367, 11.374], [2.718, 0.215, 10.471], [5.102, 7.871, 11.622], [9.303, 9.926, 8.907], [1.372, 5.433, 5.53], [4.016, 4.548, 5.41], [2.956, 5.472, 7.623], [5.168, 4.098, 7.697], [2.117, 0.875, 8.027], [2.115, 2.388, 12.618], [3.246, 7.139, 5.59], [9.157, 5.873, 8.655], [9.627, 5.765, 12.226], [4.309, 7.557, 23.59], [0.36, 1.113, 19.195], [0.811, 10.371, 23.545], [4.243, 2.968, 18.015], [0.817, 9.243, 20.03], [0.811, 3.751, 22.055], [4.311, 9.003, 22.068], [5.837, 6.878, 17.783], [6.063, 5.166, 21.573], [2.287, 0.19, 19.526], [7.751, 9.168, 19.911], [2.822, 4.406, 17.686], [4.31, 3.75, 22.057], [2.518, 9.57, 17.915], [3.163, 1.843, 19.182], [6.062, 10.416, 21.583], [0.81, 5.117, 23.53], [7.808, 10.371, 23.544], [7.813, 5.118, 23.53], [2.561, 5.165, 21.574], [8.077, 3.923, 19.948], [0.633, 4.406, 15.642], [9.58, 10.016, 19.418], [7.808, 2.313, 23.586], [2.404, 6.908, 14.277], [7.808, 7.558, 23.588], [0.811, 8.867, 10.384], [6.059, 6.413, 23.16], [8.776, 0.797, 16.011], [4.308, 2.311, 23.588], [0.811, 9.005, 22.07], [2.57, 5.438, 19.414], [9.685, 5.816, 19.568], [2.561, 2.636, 21.772], [9.561, 7.89, 21.778], [7.81, 9.004, 22.068], [9.559, 10.417, 21.588], [5.917, 5.506, 19.412], [6.059, 7.89, 21.777], [2.56, 10.417, 21.585], [9.56, 6.412, 23.16], [9.559, 1.17, 23.169], [2.56, 6.413, 23.16], [8.008, 7.088, 16.183], [6.3, 0.161, 19.472], [0.81, 2.313, 23.584], [9.533, 2.755, 19.122], [6.06, 1.166, 23.166], [6.926, 0.692, 15.489], [7.695, 7.978, 17.848], [3.895, 1.974, 16.302], [4.358, 9.535, 19.798], [0.552, 3.907, 19.92], [4.172, 6.665, 19.591], [9.623, 2.421, 16.954], [9.559, 2.638, 21.774], [4.314, 10.369, 23.542], [6.158, 9.445, 17.843], [4.311, 5.117, 23.53], [5.616, 1.383, 18.079], [0.991, 6.506, 19.754], [1.204, 9.29, 15.287], [4.214, 8.209, 18.1], [9.561, 5.165, 21.572], [6.058, 2.638, 21.773], [7.809, 3.752, 22.055], [2.561, 7.891, 21.778], [4.37, 4.098, 19.911], [5.132, 0.299, 16.235], [2.56, 1.168, 23.167], [8.18, 1.159, 19.37], [0.81, 7.557, 23.589], [0.937, 8.363, 17.182], [3.685, 4.271, 14.771], [9.764, 0.333, 14.402], [3.355, 2.11, 14.205], [0.992, 6.996, 12.431], [6.971, 1.9, 12.302], [7.644, 5.867, 12.937], [8.452, 4.192, 15.468], [3.983, 0.218, 14.526], [9.028, 9.897, 17.347], [2.518, 6.969, 17.448], [7.751, 6.516, 19.366], [5.464, 2.728, 13.838], [3.383, 8.729, 14.338], [9.762, 7.807, 18.389], [6.946, 5.342, 16.325], [2.372, 5.506, 15.834], [5.941, 4.26, 17.789], [4.441, 8.828, 16.175]]}, "structure_after_r2SCAN": {"cell_angstrom": [10.5, 10.5, 29.0], "elements": "O Si Si O Si Si O O O O O O O O Si Si O Si O O Si O Si O O O O O O O O O Si Si Si Si O Si O O O O O O O O O Si Si Si O O Si O Si Si Si O O Si O Si O O O O O O O O Si O O O O Hf O Hf Hf O O Hf O O Hf O O O O O O O O O Hf O O O O Hf Hf O Hf Hf Hf O O Hf O Hf O O Hf Hf Hf O Hf O Hf Hf O Hf O O O O O O O O O O O O Hf O O Hf O O Hf Hf O O In O O In Ca Ca In O O O O O O In O In In O O", "tags": "0011110101001001111010101000011110000011100111111000010001011110000010012121122121112112222211121212122112222122222112121111111221211112222112121111111111111111111", "positions_angstrom": [[3.792, 8.636, 7.798], [7.759, 6.128, 6.065], [9.349, 0.995, 9.454], [3.972, 6.959, 11.62], [10.409, 8.76, 8.991], [1.311, 10.404, 10.99], [2.529, 9.743, 5.868], [4.301, 4.95, 9.934], [0.84, 8.974, 7.672], [9.739, 7.312, 9.165], [9.82, 1.981, 8.2], [0.315, 0.647, 6.18], [0.109, 0.919, 10.568], [5.934, 2.507, 5.774], [5.158, 8.145, 8.539], [0.302, 9.822, 13.83], [8.24, 3.918, 12.27], [3.118, 1.363, 9.217], [4.801, 4.505, 12.332], [5.305, 6.587, 8.156], [9.798, 4.993, 15.758], [7.894, 6.068, 7.676], [5.118, 4.564, 13.92], [7.062, 10.428, 5.728], [5.641, 2.314, 10.558], [6.581, 5.103, 5.616], [7.075, 1.338, 7.926], [5.059, 8.904, 5.491], [7.426, 7.683, 5.656], [5.222, 8.551, 10.078], [6.694, 7.118, 11.716], [10.053, 8.548, 13.298], [9.377, 4.501, 11.248], [0.003, 4.905, 6.203], [1.467, 10.311, 6.953], [2.9, 5.617, 5.998], [6.392, 8.9, 7.796], [5.436, 4.038, 6.082], [2.274, 4.967, 11.487], [5.082, 9.079, 12.706], [7.922, 1.36, 10.16], [0.161, 3.307, 6.05], [8.515, 2.015, 5.877], [6.046, 5.857, 14.172], [1.49, 10.123, 12.61], [0.159, 3.608, 10.86], [2.531, 2.766, 9.889], [1.735, 3.407, 11.176], [6.171, 1.627, 9.253], [7.073, 1.446, 6.308], [10.377, 5.223, 7.802], [4.625, 1.343, 8.506], [3.629, 8.592, 6.162], [8.664, 4.92, 9.841], [6.535, 8.962, 6.157], [9.963, 1.967, 6.58], [4.356, 5.309, 8.421], [9.675, 5.663, 17.278], [9.2, 5.596, 5.482], [3.849, 5.385, 11.38], [2.787, 0.292, 10.438], [5.324, 7.96, 11.613], [9.303, 9.935, 8.948], [1.372, 5.433, 5.53], [4.016, 4.548, 5.41], [2.956, 5.472, 7.623], [5.168, 4.098, 7.697], [2.117, 0.875, 8.027], [1.904, 2.596, 12.552], [3.246, 7.139, 5.59], [9.157, 5.873, 8.655], [9.796, 5.909, 11.973], [4.419, 8.633, 23.042], [0.581, 2.203, 18.559], [0.921, 11.447, 22.997], [4.486, 3.788, 17.538], [0.959, 10.356, 19.472], [0.921, 4.827, 21.507], [4.421, 10.079, 21.52], [5.974, 7.852, 17.314], [6.173, 6.242, 21.025], [2.476, 1.253, 18.957], [7.809, 10.318, 19.39], [2.865, 5.09, 17.301], [4.42, 4.826, 21.509], [2.669, 10.437, 17.548], [4.136, 2.43, 18.973], [6.172, 11.492, 21.035], [0.92, 6.192, 22.982], [7.918, 11.446, 22.996], [7.923, 6.194, 22.982], [2.671, 6.241, 21.026], [8.207, 5.016, 19.379], [0.714, 5.199, 15.102], [9.655, 11.13, 18.919], [7.918, 3.389, 23.038], [2.514, 7.552, 13.936], [7.918, 8.633, 23.041], [0.864, 8.933, 10.352], [6.169, 7.489, 22.612], [8.91, 1.568, 15.381], [4.418, 3.387, 23.04], [0.921, 10.08, 21.522], [2.716, 6.36, 18.853], [9.724, 6.828, 19.018], [2.671, 3.712, 21.225], [9.671, 8.966, 21.23], [7.92, 10.08, 21.521], [9.669, 11.492, 21.04], [6.038, 6.476, 18.92], [6.169, 8.966, 21.229], [2.67, 11.493, 21.038], [9.67, 7.487, 22.612], [9.669, 2.245, 22.621], [2.67, 7.488, 22.612], [8.103, 8.166, 15.773], [6.234, 1.29, 18.889], [0.92, 3.389, 23.037], [9.625, 3.785, 18.513], [6.17, 2.241, 22.619], [7.179, 1.178, 14.768], [7.77, 9.067, 17.426], [3.671, 2.459, 16.218], [4.535, 10.372, 19.364], [0.637, 4.965, 19.378], [4.321, 7.586, 19.136], [9.501, 3.407, 16.278], [9.669, 3.714, 21.226], [4.424, 11.445, 22.994], [6.175, 10.477, 17.363], [4.421, 6.192, 22.982], [6.035, 2.453, 17.23], [1.101, 7.523, 18.966], [1.22, 9.702, 15.181], [4.37, 9.155, 17.647], [9.671, 6.241, 21.025], [6.168, 3.713, 21.226], [7.919, 4.828, 21.508], [2.671, 8.967, 21.23], [4.476, 5.031, 19.384], [5.314, 1.186, 15.588], [2.67, 2.243, 22.62], [8.324, 2.271, 18.893], [0.92, 8.633, 23.041], [1.135, 9.036, 17.168], [3.667, 4.712, 14.655], [9.968, 0.736, 14.017], [2.991, 2.667, 14.214], [1.051, 7.268, 12.212], [6.854, 2.088, 12.312], [7.922, 6.064, 12.927], [8.534, 5.479, 14.877], [4.033, 0.95, 13.994], [9.006, 10.924, 16.928], [2.82, 7.722, 17.037], [7.815, 7.562, 18.933], [5.628, 3.093, 14.282], [3.466, 9.399, 13.956], [9.753, 8.848, 18.06], [6.952, 6.497, 15.906], [2.478, 6.237, 15.47], [5.997, 5.237, 17.287], [4.572, 9.72, 15.721]]}, "run_times": ["melt and quench of 2 cells with the learned potential PET-MAD, 64 runs (163 atoms): 2,152 to 5,158 s each on 4 vCPUs (AMD EPYC, Intel Xeon).", "r²SCAN relaxation, 127 runs (163 atoms): 127 to 1,056 s each on 16 vCPUs (AMD EPYC, Intel Xeon).", "HSE06 single point, 4 runs (163 atoms): 449 to 488 s each on 16 vCPUs (AMD EPYC)."]}